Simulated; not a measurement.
{"formula": "Ag4Zn3", "space_group": "P6/mmm", "property": "Bader charges", "method": {"name": "r²SCAN, with Bader's analysis of the density", "program": "our DFT code", "known_error": "In our tests on over 100 crystals, our DFT code's and VASP's mean charges of an element differed by 0.01 e in the median, and by about 0.3 e at most, in perchlorates, where our DFT code's match a calculation with all the electrons."}, "notes": ["Sites are numbered by element in the order of the structure's list, and are given only where an element's atoms differ by 0.05 e or more.", "A Bader charge is not an oxidation state: in a salt it's usually smaller, and in an alloy it also counts how the atoms share the space.", "Our own script averages the atoms' charges, and gives any maximum of the density on a bond between two like atoms of a non-metal or metalloid to those atoms.", "Electrons between the atoms, as in an electride, count as an atom's unless the density has a maximum there."], "caution": "The crystal's structure or ground state is in some doubt; see the notes after the results.", "structure": {"cell": {"a": 4.951, "c": 5.304}, "sites": [["Ag", "2c", "1/3", "2/3", 0], ["Ag", "2e", 0, 0, 0.2454], ["Zn", "3g", 0.5, 0, 0.5]], "relaxed_in": "r²SCAN", "starting_structure": "a calculated one from the Alexandria database"}, "values": {"mean_charges_e": {"Ag": -0.09, "Zn": 0.13}, "charges_of_unlike_sites_e": {"Ag1": -0.05, "Ag2": -0.14}, "mean_basin_volumes_Å3": {"Ag": 18.1, "Zn": 13.4}}, "ground_state": {"method": "r²SCAN", "program": "our DFT code", "energy_above_hull_meV_per_atom": 52, "magnetic_order": "none"}, "notes_on_the_results": {"notes": ["The remaining notes are on the crystal's structure and ground state.", "Another structure of this formula, one from Alexandria in space group I4/mmm, lies 28 meV per atom below the crystal."]}, "run_times": {"this_property": ["Our DFT code, r²SCAN single point with Bader charges (7 atoms, 10×10×10 k-mesh): 13 s on 4 vCPUs (AMD EPYC)."]}}